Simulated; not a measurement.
{"formula": "Cu3AlTe4", "space_group": "P-43m", "property": "electric field gradients and quadrupole couplings", "method": {"name": "r²SCAN", "program": "dft", "known_error": "In our tests on 74 crystals, 83 quadrupole couplings of various elements lay typically 10% from the measured ones, and within 25% four times in five, though small ones can be far off."}, "notes": ["The gradients are for atoms at rest. Vzz is the tensor's principal value of largest size. A coupling is the size of eQVzz/h, for the isotope's tabulated quadrupole moment Q (Stone, IAEA, INDC(NDS)-0833, 2021).", "Spin–orbit coupling is left out, which can move the gradients at and beside Te. In our tests it moved some heavy elements' by next to nothing, and Bi's in Bi₂Se₃ by over half."], "caution": "Some of these results are doubtful; see the notes after them.", "structure": {"cell": {"a": 5.829}, "sites": [["Cu", "3c", 0, 0.5, 0.5], ["Al", "1b", 0.5, 0.5, 0.5], ["Te", "4e", 0.2345, 0.2345, 0.2345]], "relaxed_in": "r²SCAN", "starting_structure": "a calculated one from the Alexandria database"}, "values": {"sites": {"Cu": {"Vzz_1e21_V_per_m2": 0.26, "asymmetry": 0.0, "Vzz_axis": "along ⟨100⟩", "isotope": "63Cu", "quadrupole_coupling_size_MHz": 1.36, "highest_NQR_line_MHz": 0.681}, "Al": {"Vzz_1e21_V_per_m2": 0.0}, "Te": {"Vzz_1e21_V_per_m2": 10.3, "asymmetry": 0.0}}}, "ground_state": {"method": "r²SCAN", "program": "dft", "energy_above_hull_meV_per_atom": 56, "magnetic_order": "none"}, "notes_on_the_results": {"notes": ["Among the atoms of Cu, Vzz lies along 3 different directions.", "By Löwdin's projections, Cu's d orbitals hold 9.74 electrons, and dxy + dx²−y² − (dxz + dyz)/2 − dz² is −0.03, with z along the axis of Vzz. These counts move charge from anions to cations, so they compare only between sites with like neighbours, and to about 0.03 electron. A positive imbalance makes Vzz more positive, but uneven p orbitals, which aren't counted, often outweigh it.", "At Te, a coarser mesh of k-points may change the gradient by up to a quarter, or by 0.04 × 10²¹ V/m² where it is small.", "The remaining notes are on the crystal's structure and ground state.", "Another structure of this formula, one built by analogy with a form of Cu₃AlSe₄, in space group I-42m, lies 44 meV per atom below the crystal."]}, "run_times": {"this_property": ["r²SCAN single point with electric field gradients, 2 runs (8 atoms): 37 s (11×11×11 k-mesh) and 52 s (2,048 k-points) on 4 vCPUs (Intel Xeon).", "r²SCAN single point (8 atoms, 500 k-points): 28 s on 4 vCPUs (Intel Xeon).", "Together these used 7.8 vCPU-minutes."]}}